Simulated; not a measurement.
{"formula": "HfTiRh", "space_group": "P4/nmm", "property": "orbital make-up of the electronic states", "method": {"name": "r²SCAN, with Löwdin's projections of the states", "program": "our DFT code", "known_error": "In our tests on 61 crystals, our DFT code and VASP agreed within 0.05 eV on a centre and 1 point on a share nine times in ten, but another choice of orbitals often changes a share by 10 to 60% of itself, and typically moves a centre by 0.1 eV, or by 0.3 for an early metal's d and 0.7 for a metal's p."}, "notes": ["Our DFT code projects the states on free atoms' orbitals, made orthogonal by Löwdin's method, and our own script averages over energy, so counts and shares are approximate.", "A shell's centre is the mean energy of the middle 80% of its filled states, over all its element's atoms, and its marks are the means around their 10% and 90% points. Its count includes its share of the bonds, so a formally empty shell has one too.", "Energies are from the Fermi level, and states are counted down to −12 eV, or −17 for Hf 5d and Ti 3d. A shell may have gaps between its marks, so its centre is a mean and needn't be a level. Weight in a distant band can pull a mark far out, and the centre too.", "Densities of states are of both spins, and are converged to about 5%, except beside narrow peaks and in dips. Those at the Fermi level are averaged over about 0.1 eV, so beside a steep edge they take in its tail.", "The rest of the states lies in shells that aren't named, such as most elements' outer s, or in no orbital, as between the atoms. Most metals' empty p shells aren't projected on, so their neighbours' counts and shares take in part of that weight.", "These states are calculated without spin–orbit coupling, which would split Hf 5d."], "structure": {"origin_choice": 2, "cell": {"a": 3.135, "c": 10.316}, "sites": [["Hf", "2c", 0.25, 0.25, 0.101], ["Ti", "2c", 0.25, 0.25, 0.4174], ["Rh", "2c", 0.25, 0.25, 0.7291]], "relaxed_in": "r²SCAN", "starting_structure": "a calculated one from the Open Quantum Materials Database"}, "values": {"filled_shells": {"Hf 5d": {"electrons_per_atom": 3.0, "centre_eV": -2.01, "lower_mark_eV": -4.4, "upper_mark_eV": -0.5}, "Ti 3d": {"electrons_per_atom": 2.8, "centre_eV": -1.65, "lower_mark_eV": -4.0, "upper_mark_eV": -0.4}, "Rh 4d": {"electrons_per_atom": 8.3, "centre_eV": -3.31, "lower_mark_eV": -4.5, "upper_mark_eV": -1.8}}, "states_at_the_fermi_level_per_eV_per_atom": 0.54, "mean_states_per_eV_per_atom_in_ranges_from_the_fermi_level": {"−1.5 to 0 eV": 0.93, "−0.3 to 0 eV": 0.57, "0 to 0.3 eV": 0.65, "0 to 1.5 eV": 1.05}, "shares_at_the_fermi_level_percent": {"Ti 3d": 35, "Hf 5d": 27, "Rh 4d": 22, "the rest": 16}, "states_at_the_fermi_level_per_eV_per_atom_of_its_element": {"Hf 5d": 0.44, "Ti 3d": 0.56, "Rh 4d": 0.36}}, "ground_state": {"method": "r²SCAN", "program": "our DFT code", "energy_above_hull_meV_per_atom": 22, "magnetic_order": "none"}, "notes_on_the_results": {"notes": ["Within 1.5 eV of the Fermi level the density of states, per eV and atom and averaged over about 0.1 eV, is highest (1.98) at +1.35 eV. Within 1.5 eV of the Fermi level it is lowest (0.43) at the lower end of that range."]}, "run_times": {"this_property": ["Our DFT code, r²SCAN single point with density of states (6 atoms, 484 k-points, 3,087-point k-mesh for the density of states): 35 s on 4 vCPUs (AMD EPYC)."]}}